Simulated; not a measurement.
{"formula": "SrSb2F10", "space_group": "Cc", "property": "band gap under pressure", "method": {"name": "r²SCAN+rVV10, from cells of slightly less and more volume with the shape and atoms relaxed, at 0 K", "program": "dft", "known_error": "In our tests of r²SCAN on nine mostly stiff crystals without moments, the gap's dE/d ln V was on average 1.0 eV from the measured one and its dE/dP 7 meV per GPa, though a soft crystal's error per GPa can be many times that."}, "notes": ["Its molecules, chains or layers are only weakly bound to one another, so the modulus, and any slope per GPa, is rough.", "The slopes leave out spin–orbit coupling, which can change them.", "The remaining notes are on the crystal's structure and ground state.", "The gap of a halide in r²SCAN+rVV10 is typically 25 to 35% too narrow, by our tests."], "caution": "Some of these results are doubtful; see the notes after them.", "values": {"gap_slope_with_pressure_meV_per_GPa": -179, "gap_slope_with_log_volume_eV": 3.7, "least_direct_gap_slope_with_log_volume_eV": null, "hydrostatic_bulk_modulus_GPa": 20.6}, "structure": {"cell": {"a": 17.475, "b": 4.732, "c": 10.019, "beta": 113.79}, "sites": [["Sr", "4a", 0, 0.0448, 0], ["Sb", "4a", 0.137, 0.4551, 0.3158], ["Sb", "4a", 0.3323, 0.0087, 0.6672], ["F", "4a", 0.0417, 0.4491, 0.6251], ["F", "4a", 0.0474, 0.266, 0.3544], ["F", "4a", 0.106, 0.2574, 0.936], ["F", "4a", 0.1248, 0.0549, 0.2156], ["F", "4a", 0.2379, 0.2492, 0.5978], ["F", "4a", 0.2871, 0.224, 0.2686], ["F", "4a", 0.2884, 0.2125, -0.0019], ["F", "4a", 0.3832, 0.2321, 0.8391], ["F", "4a", 0.3878, 0.2401, 0.5776], ["F", "4a", 0.429, 0.2309, 0.242]], "relaxed_in": "r²SCAN+rVV10", "starting_structure": "a guess, made by putting other elements into another crystal's structure, and relaxing or resizing it with learned potentials"}, "ground_state": {"method": "r²SCAN+rVV10", "program": "dft", "energy_above_hull_meV_per_atom": 9, "band_gap_eV": 3.95, "band_gap_with_spin_orbit_eV": 3.96, "magnetic_order": "none"}, "notes_on_the_results": {"notes": ["With 2% less and more volume (steps of 0.02 in ln V), and the shape and atoms relaxed, the pressure changes by +0.46 and −0.37 GPa, which is a bulk modulus of 20.6 GPa. Each 1% of volume changes a by 0.20%, b by 0.49% and c by 0.20%, and the angles too.", "The r²SCAN+rVV10 gap changes by −76 meV when squeezed and by +72 meV when stretched, so dE/d ln V is 3.70 eV and dE/dP is −179.5 meV per GPa.", "The least direct gap changes by −12 meV when squeezed and by +21 meV when stretched. Those make no single slope. The squeezed side alone gives a dE/d ln V of 0.58 eV and the stretched side 1.04, and neither counts as a result.", "Its elastic constants didn't settle whether the structure is mechanically stable, and these results are for it with its symmetry kept."]}, "run_times": {"this_property": ["r²SCAN+rVV10 relaxation in a fixed cell, 7 runs (26 atoms, 108 k-points): from 32 s (2 steps) to 73 s (7 steps) on 16 vCPUs (AMD EPYC), summing to 6.8 min.", "r²SCAN+rVV10 single point with band energies, 3 runs (26 atoms, 36 k-points, bands at 42 k-points): 18 s each on 16 vCPUs, summing to 54 s.", "Together these used 2.0 vCPU-hours."]}}